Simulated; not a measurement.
{"formula": "YbPb2P2", "space_group": "R-3m", "property": "optical response and colour of a metal", "method": {"name": "r²SCAN+rVV10", "program": "dft", "known_error": "In our tests on 21 metals, its reflectance near 633 nm missed the measured one by 4 percentage points in the median, but by 19 to 28 in copper, TiN and AuAl₂, and in an earlier test by 38 in VN."}, "notes": ["The spectrum is that of independent particles, without local fields or spin–orbit coupling. The free electrons' damping isn't calculated, but taken as 0.1 eV. The transitions between bands are smeared by 0.1 eV, and their lifetimes, which would smooth peaks and dips, are left out.", "A reflectance is a flat surface's at normal incidence, and the colour is that of its mirror reflection in daylight. They and ε are means over polarisations. The film is free-standing and has that mean ε, and the sunlight is AM1.5G. The sphere is far smaller than the wavelength, and a value for a range is a mean over photon energy.", "The remaining notes are on the crystal's structure and ground state.", "r²SCAN binds trivalent Yb too weakly, by about 0.6 eV for each Yb atom beyond its usual error, and divalent YbCl₂ by 0.4, in our tests against measurement."], "caution": "Some of these results are doubtful; see the notes after them.", "values": {"unscreened_plasma_energy_of_free_electrons_eV": null, "polarisation_of_plasmon_and_onset": "none, as they are those of the mean ε", "lowest_plasmon_eV": null, "interband_onset_eV": null, "reflectance_percent": {"450 nm": 41, "550 nm": 38, "633 nm": 40, "650 nm": 40}, "permittivity_at_633_nm": {"ε1": 14, "ε2": 11}, "interband_ε2": {"0.5 eV": 14, "0.75 eV": 26, "1 eV": 14, "1.25 eV": 5.1, "1.5 eV": 5.6, "2 eV": 11, "3 eV": 14, "5 eV": 11}, "colour_CIELAB": {"L*": 68, "a*": 3, "b*": -3, "C*": 4}, "sunlight_absorbed_by_an_opaque_piece_percent": 60, "daylight_through_a_10_nm_film_percent": 36, "width_of_hyperbolic_range_eV": 0.0, "absorption_of_a_small_sphere_in_water_um2_per_um3": {"400 to 700 nm": 6.4, "700 to 1350 nm": 4.3}, "mean_interband_ε2_from_800_to_2500_nm": 13}, "structure": {"cell": {"a": 4.068, "c": 27.51}, "sites": [["Yb", "3a", 0, 0, 0], ["Pb", "6c", 0, 0, 0.2211], ["P", "6c", 0, 0, 0.3921]], "relaxed_in": "r²SCAN+rVV10", "starting_structure": "a calculated one from the Alexandria database"}, "ground_state": {"method": "r²SCAN+rVV10", "program": "dft", "energy_above_hull_meV_per_atom": 0, "magnetic_order": "none"}, "notes_on_the_results": {"notes": ["In this method it is a semimetal, whose few free carriers depend on how the Fermi level is smeared. Their plasma energy comes out about 1.3 eV (1.4 across c and 1.2 along c), which is too rough to count as a value, and the plasmon gets none either.", "Up to 8 eV, the mean ε₂ of the transitions between bands has local peaks of 26 at 0.7 eV, 11 at 2.0 eV and 25 at 3.9 eV. It is already over 1 at 0.3 eV, the lowest energy that is looked at, so no onset is given.", "Between 0.5 and 5 eV, a small sphere of it in water absorbs with its most prominent peak at 1.09 eV, where its cross-section for each volume is 7.5 μm² per μm³ and ε is 3.5 + 8.7i for the polarisation that absorbs most. By 5 eV that cross-section has risen further, to 42. The sphere's plasmon needs ε₁ near −3.5 and a small ε₂.", "From 3.94 eV to 4.12 eV, ε₁ is negative for one polarisation and positive for another. But to count as hyperbolic it has to be larger in size than ε₂ in both, and no such range is 0.05 eV wide. Within that stretch it comes nearest at 4.00 eV, where ε is −2.7 + 28i across c and 1.9 + 19i along c.", "Correlation, which makes the electrons of a narrow f band heavier, is left out, so the real plasma energies are probably lower. Local fields would change ε most for light polarised perpendicular to its layers. r²SCAN+rVV10 misplaces the f levels of Yb, so the transitions from or to them are unreliable.", "The remaining notes are on the crystal's structure and ground state.", "r²SCAN puts ytterbium's filled 4f states too high, which often closes a gap. In that functional the crystal's electrons nearly fill whole bands, so the real one may well be a semiconductor.", "Spin–orbit coupling takes the ground state's density of states at the Fermi level from 0.14 to 0.39 per eV per atom."]}, "run_times": {"this_property": ["r²SCAN+rVV10 single point with independent-particle optics (5 atoms, 578 k-points, 289-point k-mesh for the optics, 74 bands, k·p interpolation between the k-points): 25 s on 4 vCPUs (AMD EPYC)."]}}